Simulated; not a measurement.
{"formula": "Sc2CAs", "space_group": "P6_3/mmc", "property": "plasma frequency and Fermi velocity", "method": {"name": "r²SCAN", "program": "The DFT code and BoltzTraP2 26.3.1", "known_error": "In our tests on 28 metals, its plasma frequencies missed the measured ones by 13% in the median and were mostly too high, most of all in the magnets Fe and FeSn, at 1.7 and 2.6 times the measured."}, "notes": ["BoltzTraP2 interpolated the bands from 300 irreducible k-points. The sums over the Fermi surface are at 300 K, without spin–orbit coupling. The plasma frequency is Drude's, unscreened. All electrons are taken to have one mean free path λ, which isn't calculated. Correlations that make electrons heavier are left out."], "values": {"plasma_frequency_eV": 5.07, "rms_fermi_velocity_1e5_m_per_s": 8.22, "resistivity_times_mean_free_path_1e-16_ohm_m2": 16.2, "lowest_plasma_frequency_eV": 0.64, "highest_plasma_frequency_eV": 6.2, "resistivity_times_mean_free_path_along_best_axis_1e-16_ohm_m2": 10.9, "resistivity_times_mean_free_path_along_worst_axis_1e-16_ohm_m2": 868}, "structure": {"cell": {"a": 3.385, "c": 13.127}, "sites": [["Sc", "4f", "1/3", "2/3", 0.5935], ["C", "2a", 0, 0, 0], ["As", "2c", "1/3", "2/3", 0.25]], "relaxed_in": "r²SCAN", "starting_structure": "a calculated one from the Alexandria database"}, "ground_state": {"method": "r²SCAN", "program": "dft", "energy_above_hull_meV_per_atom": 122, "magnetic_order": "none"}, "notes_on_the_results": {"notes": ["The plasma frequency is 6.20 eV in the ab plane and 0.64 along c, with a root mean square of 5.07. On their own k-mesh, these sums have 0.24 states per eV and atom at the Fermi level.", "The resistivity times λ is 10.9 × 10⁻¹⁶ Ω m² in the ab plane and 868 along c, with a harmonic mean of 16.2."]}, "run_times": {"this_property": ["r²SCAN single point with band energies, 2 runs (8 atoms, 432 k-points): 14 s (bands at 120 k-points) and 15 s (bands at 72 k-points) on 4 vCPUs (Intel Xeon).", "r²SCAN single point with band energies, 3 runs (8 atoms, 432 k-points): from 8 s (bands at 300 k-points) to 12 s (bands at 320 k-points) on 16 vCPUs (Intel Xeon), summing to 28 s.", "BoltzTraP2, band interpolation and Boltzmann transport, 3 runs (8 atoms, 6 bands): from 6 s (300 irreducible k-points) to 9 s (120 irreducible k-points) on 4 vCPUs (AMD EPYC), summing to 24 s.", "Together these used 11 vCPU-minutes."]}}